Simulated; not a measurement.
{"series": "The (21-32) twin boundary in hcp crystals", "what_changes": "the crystal", "about": "These values are gathered from the members' own records, and the series may have further members that aren't given here. A pair of members is compared in the methods that have both. The methods disagree on it if two put it in opposite orders, each by more than any stated margin, and it's otherwise too close to tell if one is within that margin. Signs are counted likewise. A percentage is null where the mean size is within the margin. Agreement between methods doesn't show that they're right.", "quantities": [{"quantity": "the boundary's energy, in J/m²", "methods_and_checks": [{"for": ["Co"], "about": "DFT at 0 K in the DFT code, on the lowest form that a search with potentials found, but for any that was set aside. The parted faces keep the boundary's repeat, with no larger reconstruction, and may keep part of the boundary. This sort missed its lab check, of clean boundaries in metals. The median of three of our higher-energy boundaries stood for a polycrystal. The energies were measured hot, and ours are at 0 K. Works of separation are unchecked."}, {"for": ["Hf", "Os", "Re", "Ru", "Ti", "Zr"], "about": "DFT at 0 K in the DFT code, on the lowest form that a search with potentials found, but for any that was set aside. r²SCAN relaxed it, and PBEsol and RPBE are single points, scaled to their own bulk volumes. The parted faces keep the boundary's repeat, with no larger reconstruction, and may keep part of the boundary. This sort missed its lab check, of clean boundaries in metals. The median of three of our higher-energy boundaries stood for a polycrystal. The energies were measured hot, and ours are at 0 K. Works of separation are unchecked."}], "members": [{"member": "Co"}, {"member": "Hf", "note": "The grains are distorted even in their middles (an atom's neighbours lie up to 0.13 Å from their places), so the two boundaries interact. 54% of the cell's atoms fit neither grain, so this is a wide layer, perhaps of another phase, whose energy needn't be a sharp boundary's and may depend on the cell.", "r²SCAN": 0.988, "PBEsol": 0.925, "RPBE": 0.907}, {"member": "Os", "r²SCAN": 2.576, "PBEsol": 2.683, "RPBE": 2.364}, {"member": "Re", "r²SCAN": 1.503, "PBEsol": 1.691, "RPBE": 1.472}, {"member": "Ru", "r²SCAN": 2.05, "PBEsol": 2.179, "RPBE": 1.864}, {"member": "Ti", "note": "In our r²SCAN single points the ω phase lies about 15 meV an atom below hcp, so an ω-like core would be favoured. The grains are distorted even in their middles (an atom's neighbours lie up to 0.14 Å from their places), so the two boundaries interact. ", "r²SCAN": 0.784, "PBEsol": 0.729, "RPBE": 0.744}, {"member": "Zr", "note": "In our r²SCAN single points the ω phase lies about 15 meV an atom below hcp, so an ω-like core would be favoured.", "r²SCAN": 0.666, "PBEsol": 0.614, "RPBE": 0.639}]}, {"quantity": "the work of separation, in J/m²", "methods_and_checks": [{"for": ["Co"], "about": "DFT at 0 K in the DFT code, on the lowest form that a search with potentials found, but for any that was set aside. The parted faces keep the boundary's repeat, with no larger reconstruction, and may keep part of the boundary. This sort missed its lab check, of clean boundaries in metals. The median of three of our higher-energy boundaries stood for a polycrystal. The energies were measured hot, and ours are at 0 K. Works of separation are unchecked."}, {"for": ["Hf", "Os", "Re", "Ru", "Ti", "Zr"], "about": "DFT at 0 K in the DFT code, on the lowest form that a search with potentials found, but for any that was set aside. r²SCAN relaxed it, and PBEsol and RPBE are single points, scaled to their own bulk volumes. The parted faces keep the boundary's repeat, with no larger reconstruction, and may keep part of the boundary. This sort missed its lab check, of clean boundaries in metals. The median of three of our higher-energy boundaries stood for a polycrystal. The energies were measured hot, and ours are at 0 K. Works of separation are unchecked."}], "members": [{"member": "Co"}, {"member": "Hf", "note": "The grains are distorted even in their middles (an atom's neighbours lie up to 0.13 Å from their places), so the two boundaries interact. 54% of the cell's atoms fit neither grain, so this is a wide layer, perhaps of another phase, whose energy needn't be a sharp boundary's and may depend on the cell.", "r²SCAN": 3.21, "PBEsol": 3.29, "RPBE": 2.69}, {"member": "Os", "r²SCAN": 5.73, "PBEsol": 6.03, "RPBE": 4.89}, {"member": "Re", "r²SCAN": 5.93, "PBEsol": 6.18, "RPBE": 5.13}, {"member": "Ru", "r²SCAN": 4.93, "PBEsol": 5.28, "RPBE": 4.11}, {"member": "Ti", "note": "In our r²SCAN single points the ω phase lies about 15 meV an atom below hcp, so an ω-like core would be favoured. The grains are distorted even in their middles (an atom's neighbours lie up to 0.14 Å from their places), so the two boundaries interact. ", "r²SCAN": 3.42, "PBEsol": 3.8, "RPBE": 3.05}, {"member": "Zr", "note": "In our r²SCAN single points the ω phase lies about 15 meV an atom below hcp, so an ω-like core would be favoured.", "r²SCAN": 2.99, "PBEsol": 3.18, "RPBE": 2.57}]}, {"quantity": "the excess volume, in Å³/Å²", "methods_and_checks": [{"for": ["Co"], "about": "DFT at 0 K in the DFT code, on the lowest form that a search with potentials found, but for any that was set aside. The parted faces keep the boundary's repeat, with no larger reconstruction, and may keep part of the boundary. This sort missed its lab check, of clean boundaries in metals. The median of three of our higher-energy boundaries stood for a polycrystal. The energies were measured hot, and ours are at 0 K. Works of separation are unchecked."}, {"for": ["Hf", "Os", "Re", "Ru", "Ti", "Zr"], "about": "DFT at 0 K in the DFT code, on the lowest form that a search with potentials found, but for any that was set aside. r²SCAN relaxed it, and PBEsol and RPBE are single points, scaled to their own bulk volumes. The parted faces keep the boundary's repeat, with no larger reconstruction, and may keep part of the boundary. This sort missed its lab check, of clean boundaries in metals. The median of three of our higher-energy boundaries stood for a polycrystal. The energies were measured hot, and ours are at 0 K. Works of separation are unchecked."}], "members": [{"member": "Co"}, {"member": "Hf", "note": "The grains are distorted even in their middles (an atom's neighbours lie up to 0.13 Å from their places), so the two boundaries interact. 54% of the cell's atoms fit neither grain, so this is a wide layer, perhaps of another phase, whose energy needn't be a sharp boundary's and may depend on the cell.", "r²SCAN": 0.08}, {"member": "Os", "r²SCAN": 0.33}, {"member": "Re", "r²SCAN": 0.21}, {"member": "Ru", "r²SCAN": 0.29}, {"member": "Ti", "note": "In our r²SCAN single points the ω phase lies about 15 meV an atom below hcp, so an ω-like core would be favoured. The grains are distorted even in their middles (an atom's neighbours lie up to 0.14 Å from their places), so the two boundaries interact. ", "r²SCAN": 0.04}, {"member": "Zr", "note": "In our r²SCAN single points the ω phase lies about 15 meV an atom below hcp, so an ω-like core would be favoured.", "r²SCAN": 0.03}]}]}